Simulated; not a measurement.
{"formula": "SrLa3Bi4", "space_group": "P2/c", "property": "orbital make-up of the electronic states", "method": {"name": "r²SCAN+rVV10, with Löwdin's projections of the states", "program": "our DFT code", "known_error": "In our tests on 61 crystals, our DFT code and VASP agreed within 0.05 eV on a centre and 1 point on a share nine times in ten, but another choice of orbitals often changes a share by 10 to 60% of itself, and typically moves a centre by 0.1 eV, or by 0.3 for an early metal's d and 0.7 for a metal's p."}, "notes": ["Our DFT code projects the states on free atoms' orbitals, made orthogonal by Löwdin's method, and our own script averages over energy, so counts and shares are approximate.", "A shell's centre is the mean energy of the middle 80% of its filled states, over all its element's atoms, and its marks are the means around their 10% and 90% points. Its count includes its share of the bonds, so a formally empty shell has one too.", "Energies are from the Fermi level, and states are counted down to −12 eV, or −17 for La 5d, Bi 6s and Bi 6p. A shell may have gaps between its marks, so its centre is a mean and needn't be a level. Weight in a distant band can pull a mark far out, and the centre too.", "Densities of states are of both spins, and are converged to about 5%, except beside narrow peaks and in dips. Those at the Fermi level are averaged over about 0.1 eV, so beside a steep edge they take in its tail.", "The rest of the states lies in shells that aren't named, such as most elements' outer s, or in no orbital, as between the atoms. Most metals' empty p shells aren't projected on, so their neighbours' counts and shares take in part of that weight.", "The empty d shell of Sr is projected on for the shares, and not for the counts.", "The d shells of Sr and La are wide enough to take in part of the neighbours' states, so their weight in the filled states and at the Fermi level can be too high.", "The f shell of La is empty in the free atom, so its count is mixed in from other states, and its weight in the filled states and at the Fermi level depends much on the projection.", "These states are calculated without spin–orbit coupling, which would split Bi 6p."], "caution": "The crystal's structure or ground state is in some doubt; see the notes after the results.", "values": {"filled_shells": {"La 5d": {"electrons_per_atom": 2.0, "centre_eV": null, "lower_mark_eV": null, "upper_mark_eV": -0.5}, "La 4f": {"electrons_per_atom": 0.1, "centre_eV": -0.63, "lower_mark_eV": -3.1, "upper_mark_eV": -0.1}, "Bi 6s": {"electrons_per_atom": 1.7, "centre_eV": -9.72, "lower_mark_eV": -10.0, "upper_mark_eV": -9.5}, "Bi 6p": {"electrons_per_atom": 4.0, "centre_eV": -1.14, "lower_mark_eV": -2.2, "upper_mark_eV": -0.3}}, "states_at_the_fermi_level_per_eV_per_atom": 0.59, "mean_states_per_eV_per_atom_in_ranges_from_the_fermi_level": {"−1.5 to 0 eV": 1.35, "−0.3 to 0 eV": 0.99, "0 to 0.3 eV": 0.32, "0 to 1.5 eV": 0.16}, "shares_at_the_fermi_level_percent": {"Bi 6p": 69, "La 5d": 14, "La 4f": 8, "Sr 4d": 7, "the rest": 2}, "states_at_the_fermi_level_per_eV_per_atom_of_its_element": {"Sr 4d": 0.31, "La 5d": 0.22, "La 4f": 0.12, "Bi 6s": 0.003, "Bi 6p": 0.81}}, "structure": {"cell": {"a": 8.159, "b": 9.433, "c": 8.157, "beta": 109.55}, "sites": [["Sr", "2e", 0, 0.124, 0.25], ["La", "2e", 0, 0.6263, 0.25], ["La", "2f", 0.5, 0.3742, 0.25], ["La", "2f", 0.5, 0.8762, 0.25], ["Bi", "4g", 0.2517, 0.3789, 0.5039], ["Bi", "4g", 0.2578, 0.1292, 0.9988]], "relaxed_in": "r²SCAN+rVV10", "starting_structure": "a calculated one from the Alexandria database"}, "ground_state": {"method": "r²SCAN+rVV10", "program": "our DFT code", "energy_above_hull_meV_per_atom": 54, "magnetic_order": "none"}, "notes_on_the_results": {"notes": ["Part of La 5d lies far down, among the s bands, which pull its lower mark down to −6.9 eV, and can pull its centre too, which comes out at −1.44 eV, so neither is given as a value.", "Within 1.5 eV of the Fermi level the density of states, per eV and atom and averaged over about 0.1 eV, is highest (2.35) at −1.15 eV. It stays above half of that from −1.28 to −0.58 eV. Within 1.5 eV of the Fermi level it is lowest (0.011) at +0.70 eV.", "The remaining notes are on the crystal's structure and ground state.", "Spin–orbit coupling takes the ground state's density of states at the Fermi level from 0.59 to 0.42 per eV per atom. So large a change may come from a sharp peak, and is then unreliable."]}, "run_times": {"this_property": ["Our DFT code, r²SCAN+rVV10 single point with density of states, 2 runs (16 atoms, 100 k-points, 567-point k-mesh for the density of states): 1.8 to 1.9 min each on 16 vCPUs (AMD EPYC).", "Of these, the runs added for the analysis of the shells (methods run: r²SCAN+rVV10) used 31 vCPU-minutes.", "Of these, the runs added for the analysis of the Fermi level (methods run: r²SCAN+rVV10) used 29 vCPU-minutes.", "A calculation may also rest on runs that weren't added for it."]}}